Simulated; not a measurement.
{"formula": "Ba3WO5Cl2", "space_group": "Cmcm", "property": "refractive index and optical absorption", "method": {"name": "r²SCAN by independent particles, moved to HSE06's gap, without excitons, local fields, phonons or spin–orbit coupling", "program": "dft", "known_error": "In our tests on 54 crystals with direct gaps over 1.2 eV, it missed the refractive index measured below the gap by 3% on average, while Abbe numbers were about a quarter too high, and absorption near the edge was often only half the measured."}, "notes": ["If p, d or f levels of W form a band edge, spin–orbit coupling mixes them, which can brighten a weak or forbidden transition, though not one that parity forbids, and can shrink the spread between polarisations.", "The onsets share the error of HSE06's gap. In our tests on 35 oxides of early transition metals to which it gave over 4 eV, HSE06's gap was always wider than the measured one, mostly an edge of absorption, by 1.0 eV on average.", "Coordinates of k are in the reciprocal axes of the conventional cell.", "The remaining notes are on the crystal's structure and ground state.", "In a wide-gap oxide of Ti, V, Nb, Ta, Mo or W, the gap in r²SCAN is typically 0 to 15% below the measured edge of absorption, by our tests."], "structure": {"cell": {"a": 5.816, "b": 13.822, "c": 11.526}, "sites": [["Ba", "4c", 0, 0.0933, 0.25], ["Ba", "8f", 0, 0.3478, 0.0428], ["W", "4c", 0, 0.7563, 0.25], ["O", "4c", 0, 0.8825, 0.25], ["O", "16h", 0.2229, 0.2792, 0.637], ["Cl", "4a", 0, 0, 0], ["Cl", "4c", 0, 0.5065, 0.25]], "relaxed_in": "r²SCAN", "starting_structure": "a calculated one from the Materials Project"}, "values": {"refractive_index_at_long_wavelengths": 1.84, "electronic_permittivity": 3.4, "refractive_index_at_589_nm": 1.87, "refractive_index_at_589_nm_by_polarisation": {"along a": 1.88, "along b": 1.85, "along c": 1.89}, "birefringence_at_long_wavelengths": 0.038, "birefringence_at_589_nm": 0.044, "abbe_number": 40, "onset_of_direct_absorption_at_1_per_μm_eV": 5.65, "onset_above_band_gap_eV": 0.51, "onset_of_direct_absorption_at_10_per_μm_eV": 5.75, "direct_absorption_at_589_nm_per_μm": 0, "efficiency_of_an_ideal_solar_cell_0.5_μm_thick_by_direct_absorption_percent": 0.0}, "ground_state": {"method": "r²SCAN", "program": "dft", "energy_above_hull_meV_per_atom": 0, "magnetic_order": "none"}, "notes_on_the_results": {"notes": ["Every transition is moved up by 1.08 eV, which makes the least direct gap 5.14 eV, as in HSE06. That is also its band gap.", "The transition across r²SCAN's least direct gap, at a point near k = (0, 0.33, 0), is forbidden or nearly so: its Kane energy 2|p|²/m is under 0.01 eV. The first transition at that point whose mean Kane energy is 1 eV or more lies 0.57 eV higher.", "Direct absorption that is under 1 per μm, but can still matter in a thick piece, begins at the least direct gap of 5.14 eV.", "Some polarisation reaches 1 per μm at 5.41 eV, and at 6.42 eV all of them do, a spread of 1.01 eV. By axis, it is first reached at 5.41 eV along a, 6.42 eV along b and 5.50 eV along c. In between, the strongest absorption falls back to 0.89 per μm, at 5.47 eV.", "Up to 12 eV, the mean ε₂, smoothed, has peaks of 2.3 at 6.0 eV, 3.4 at 7.1 eV and 5.0 at 10.0 eV."]}, "run_times": {"this_property": ["HSE06 single point with band energies (22 atoms, 24 k-points, bands at 4 k-points): 32 s on 16 vCPUs (AMD EPYC).", "r²SCAN single point with independent-particle optics, 2 runs (22 atoms, 48 k-points): 37 s (1 k-point for the optics, 86 empty bands) and 25 min (128 empty bands) on 4 vCPUs (AMD EPYC).", "Together these used 1.9 vCPU-hours."]}}